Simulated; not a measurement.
{"material": "amorphous SiO₂/largely crystalline HfO₂ with an oxide layer of 50% Ba and 50% La, at 3.6×10¹⁴ cations/cm²", "family": "thinner and thicker dipole layers between amorphous silica and largely crystalline hafnia", "design": {"dopant": "La", "codopant": "Ba", "share": 50, "cations": 4}, "added_cations_1e14_per_cm2": {"Ba": 1.81, "La": 1.81}, "method": "Learned potentials made this structure. NEP89 quenched the two films, and PET-MAD relaxed them, and then, with every mass set to 25 u, melted the middle of the stack at 5000 K, held it at 3200 K for 4.5 ps, cooled it to 1400 K in 9 ps and then to 100 K, and relaxed it. r²SCAN at 500 eV (PAW, Γ point, dipole correction) then relaxed it for up to 12 steps, towards 0.12 eV/Å. Atoms tagged 0 stayed where the potentials put them, and those tagged 2 moved as one body. The undoped stacks' and crystalline oxides' values were calculated beforehand in the DFT code, with the same PAW files. A threshold shift is the vacuum step of a blank, which is the same stack with a layer of HfO₂, less this stack's. The blank's layer has as many cations as this one. What HSE06 adds to the blank is taken from a blank with eight. No cell was tested for whether bonds still join the silica to the hafnia.", "check_against_measurements": "At this dose the method failed its check. With La, Al and Y, mean shifts from the blank were 0.165 V off, where predicting no shift gives 0.166, though the three came out in the measured order. From the stack with no layer, which wasn't the check's zero, they were 0.05 V off. The measured values were interpolated or scaled from other doses, and the other elements and quantities are unchecked at this one. No measured shift was compared for Ba. Measured with La alone, in other stacks: −55 mV for each 10¹⁴/cm² (Suarez-Segovia et al., IEEE Electron Device Letters), and −0.35 V from a cap of unknown dose (Sato et al., VLSI Symposium 2008).", "limits": "There is no silicon channel, gate metal or fixed charge, and the layer was put at the interface by hand. The potentials have no explicit long-range electrostatics. PET-MAD's energies favour large dipoles more than r²SCAN's do, so it probably exaggerates differences between layers. The slab's free faces can set its gap. The melt's height is fixed by an assumed volume for each oxide, which the added thickness mostly repeats.", "note": "This is one small glass. Its step scatters from glass to glass by 0.6 to 1.2 V, depending on the layer, so only the mean of many is a prediction. A state's shares are as the DFT code divides it among the atoms, and another division would give other shares.", "zero_of_the_shifts": "The blank only adds HfO₂ to HfO₂, which should shift nothing, yet its vacuum step lies 0.21 ± 0.05 V from that of the stack with no layer, for an unknown cause. So the zero of these shifts is unsure by about that much, and those from the blank were mostly more negative than the measured ones.", "threshold_shift_of_all_cells_V": {"mean": -0.642, "standard_error": 0.069, "cells": 128, "mean_from_the_stack_with_no_layer": -0.429}, "r2SCAN": {"vacuum_step_hafnia_less_silica_eV": -0.836, "slab_gap_eV": 4.293, "highest_filled_state_shares": {"O": 0.95, "Si": 0.0, "Hf": 0.04, "La": 0.0, "Ba": 0.0}, "lowest_empty_state_shares": {"O": 0.38, "Si": 0.0, "Hf": 0.6, "La": 0.01, "Ba": 0.01}, "threshold_shift_V": -0.535, "largest_force_left_eV_per_angstrom": 0.12, "dopants": {"Ba": {"effective_coordination_number": 5.57, "oxygen_bond_angstrom": 2.756, "share_of_its_oxygens_on_Si": 0.33, "share_of_its_oxygens_on_Hf": 0.67}, "La": {"effective_coordination_number": 5.44, "oxygen_bond_angstrom": 2.437, "share_of_its_oxygens_on_Si": 0.67, "share_of_its_oxygens_on_Hf": 0.5}}, "Si_O_Si_bridges": 43, "oxygens_on_one_Si": 10, "O_O_bonds": 0}, "structure_from_the_learned_potentials": {"cell_angstrom": [10.5, 10.5, 28.0], "elements": "O O O O O O O O O Si O O Si Si O Si Si Si O O O O O O O Si O O O O O Si O O O O O O O O O O Si Si Si O Si O O O Si O O O Si Si O O Si Si Si O Si O Si Si O O Si O Si Si O Hf O O O O O O O Hf Hf O O O Hf Hf O Hf O O O Hf Hf O Hf O O O Hf O O O O O O Hf O O O O Hf O O Hf O Hf Hf O O O O Hf O Hf O O O O O Hf O Hf Hf O Hf Hf O Hf O Hf O O O La O O La Ba Ba O O", "tags": "100100010010101110101101110110001101111000110010000000101110111110110000222121121221112121122211111112121211212221111122122112111222221221222122111111111", "positions_angstrom": [[3.998, 0.528, 9.794], [7.977, 2.748, 6.888], [0.426, 9.484, 7.47], [4.694, 8.172, 13.348], [2.584, 2.646, 5.76], [4.185, 0.449, 6.221], [9.515, 9.741, 5.283], [3.725, 6.321, 11.661], [2.039, 4.202, 7.786], [7.746, 1.691, 8.083], [10.43, 9.562, 12.54], [6.371, 1.012, 7.626], [3.276, 1.832, 9.044], [0.568, 9.525, 5.843], [8.376, 4.286, 16.447], [5.086, 4.331, 9.227], [2.093, 6.148, 11.54], [9.56, 9.828, 8.258], [6.852, 8.173, 9.658], [1.297, 8.131, 5.346], [8.394, 6.146, 10.208], [4.358, 2.951, 8.559], [8.597, 4.931, 5.646], [8.398, 8.32, 11.77], [7.541, 2.145, 9.66], [3.146, 0.734, 11.204], [0.085, 3.268, 6.258], [6.229, 2.21, 19.106], [6.282, 6.787, 11.79], [8.351, 9.051, 7.502], [9.152, 0.88, 8.088], [5.559, 10.349, 6.879], [7.848, 3.961, 13.786], [9.504, 5.951, 14.636], [2.138, 6.81, 7.522], [2.154, 9.986, 11.351], [9.791, 9.375, 9.799], [7.593, 1.729, 15.136], [1.734, 5.83, 9.977], [9.245, 4.48, 8.23], [2.243, 1.184, 7.912], [7.773, 6.522, 7.597], [7.5, 7.332, 10.863], [4.808, 7.501, 11.888], [9.147, 3.828, 6.722], [1.614, 5.299, 5.463], [6.99, 2.581, 13.899], [8.038, 7.598, 5.26], [1.598, 0.23, 5.51], [6.657, 4.666, 8.857], [1.607, 3.85, 6.268], [4.051, 5.562, 8.78], [10.165, 6.702, 6.626], [6.602, 9.758, 5.739], [7.307, 1.225, 10.993], [1.216, 6.734, 6.187], [3.795, 1.151, 12.602], [5.429, 2.908, 14.322], [5.648, 9.282, 9.683], [2.69, 1.112, 6.343], [8.277, 5.012, 14.955], [1.47, 7.536, 12.107], [9.332, 9.572, 11.345], [4.577, 8.603, 10.715], [1.502, 9.107, 12.541], [8.066, 5.465, 8.778], [5.06, 4.016, 10.79], [8.698, 0.54, 11.461], [8.619, 6.443, 6.224], [5.19, 9.317, 8.111], [2.451, 5.576, 8.534], [8.099, 9.102, 5.89], [5.533, 3.936, 20.922], [4.063, 7.436, 22.31], [2.768, 2.189, 22.685], [4.263, 5.494, 14.508], [5.21, 9.186, 22.735], [6.33, 5.398, 19.092], [1.068, 5.685, 19.167], [8.062, 3.937, 20.732], [1.806, 4.905, 12.507], [6.65, 5.686, 21.213], [1.399, 2.189, 21.21], [2.881, 2.966, 15.548], [8.551, 7.758, 17.434], [6.218, 9.081, 15.343], [1.4, 9.188, 21.207], [4.48, 4.051, 15.785], [10.461, 2.186, 22.736], [4.57, 0.321, 18.621], [5.962, 3.621, 17.078], [2.768, 9.19, 22.682], [2.766, 5.692, 22.684], [4.063, 0.436, 22.312], [10.305, 3.978, 18.694], [3.652, 2.297, 18.524], [4.938, 3.855, 18.877], [3.666, 9.031, 18.601], [6.84, 1.977, 12.366], [6.241, 9.477, 19.078], [6.949, 9.161, 17.285], [2.813, 7.438, 20.725], [0.953, 2.147, 19.135], [5.208, 5.685, 22.735], [5.875, 0.559, 17.064], [8.017, 5.689, 22.689], [1.248, 7.45, 17.283], [7.378, 2.03, 17.184], [0.283, 3.938, 20.923], [3.858, 5.173, 17.542], [0.284, 7.438, 20.922], [10.461, 9.188, 22.735], [9.314, 7.437, 22.315], [8.452, 0.095, 17.422], [0.838, 3.765, 17.076], [7.42, 5.919, 17.51], [0.546, 0.711, 17.034], [5.339, 7.258, 15.118], [4.062, 3.935, 22.313], [8.063, 0.437, 20.73], [0.15, 9.226, 19.132], [8.019, 2.189, 22.69], [8.065, 7.436, 20.731], [2.043, 2.056, 17.233], [5.87, 7.306, 17.222], [6.65, 2.188, 21.215], [3.602, 7.824, 15.948], [3.284, 0.454, 16.833], [8.948, 2.43, 18.423], [2.813, 0.438, 20.726], [5.535, 0.438, 20.923], [9.316, 0.436, 22.314], [0.284, 0.437, 20.919], [1.398, 5.689, 21.209], [3.242, 7.333, 17.791], [5.21, 2.186, 22.74], [6.651, 9.187, 21.212], [9.994, 0.602, 18.726], [5.537, 7.436, 20.922], [9.313, 3.937, 22.316], [8.019, 9.19, 22.688], [10.316, 7.29, 18.695], [2.81, 3.938, 20.728], [10.46, 5.688, 22.737], [6.931, 5.936, 15.344], [3.838, 3.661, 12.498], [9.096, 5.608, 18.64], [2.024, 9.431, 14.016], [4.134, 10.38, 14.823], [10.259, 9.356, 15.473], [1.334, 5.48, 15.123], [2.509, 2.164, 10.505], [6.353, 0.022, 10.498]]}, "structure_after_r2SCAN": {"cell_angstrom": [10.5, 10.5, 28.0], "elements": "O O O O O O O O O Si O O Si Si O Si Si Si O O O O O O O Si O O O O O Si O O O O O O O O O O Si Si Si O Si O O O Si O O O Si Si O O Si Si Si O Si O Si Si O O Si O Si Si O Hf O O O O O O O Hf Hf O O O Hf Hf O Hf O O O Hf Hf O Hf O O O Hf O O O O O O Hf O O O O Hf O O Hf O Hf Hf O O O O Hf O Hf O O O O O Hf O Hf Hf O Hf Hf O Hf O Hf O O O La O O La Ba Ba O O", "tags": "100100010010101110101101110110001101111000110010000000101110111110110000222121121221112121122211111112121211212221111122122112111222221221222122111111111", "positions_angstrom": [[3.982, 0.549, 9.769], [7.977, 2.748, 6.888], [0.426, 9.484, 7.47], [4.452, 8.074, 13.259], [2.584, 2.646, 5.76], [4.185, 0.449, 6.221], [9.515, 9.741, 5.283], [3.618, 6.243, 11.544], [2.039, 4.202, 7.786], [7.746, 1.691, 8.083], [10.345, 9.509, 12.481], [6.371, 1.012, 7.626], [3.278, 1.853, 9.018], [0.568, 9.525, 5.843], [8.367, 4.447, 16.219], [5.087, 4.323, 9.214], [1.978, 6.133, 11.467], [9.56, 9.828, 8.258], [6.797, 8.081, 9.623], [1.297, 8.131, 5.346], [8.37, 6.124, 10.226], [4.358, 2.956, 8.513], [8.597, 4.931, 5.646], [8.261, 8.332, 11.76], [7.511, 2.146, 9.643], [3.061, 0.723, 11.128], [0.085, 3.268, 6.258], [5.913, 2.048, 18.888], [6.175, 6.742, 11.758], [8.351, 9.051, 7.502], [9.152, 0.88, 8.088], [5.559, 10.349, 6.879], [7.769, 3.922, 13.636], [9.215, 6.148, 14.322], [2.138, 6.81, 7.522], [2.041, 9.994, 11.241], [9.736, 9.332, 9.787], [7.337, 1.689, 15.027], [1.639, 5.823, 9.908], [9.245, 4.48, 8.23], [2.243, 1.184, 7.912], [7.773, 6.522, 7.597], [7.423, 7.279, 10.865], [4.687, 7.433, 11.81], [9.147, 3.828, 6.722], [1.614, 5.299, 5.463], [6.848, 2.591, 13.778], [8.038, 7.598, 5.26], [1.598, 0.23, 5.51], [6.657, 4.666, 8.857], [1.607, 3.85, 6.268], [4.051, 5.562, 8.78], [10.165, 6.702, 6.626], [6.602, 9.758, 5.739], [7.257, 1.197, 10.945], [1.216, 6.734, 6.187], [3.695, 1.111, 12.532], [5.29, 2.949, 14.139], [5.634, 9.219, 9.664], [2.69, 1.112, 6.343], [8.086, 5.106, 14.724], [1.403, 7.539, 12.018], [9.232, 9.546, 11.313], [4.515, 8.567, 10.656], [1.423, 9.106, 12.45], [8.066, 5.465, 8.778], [5.039, 3.97, 10.761], [8.652, 0.535, 11.429], [8.619, 6.443, 6.224], [5.19, 9.317, 8.111], [2.451, 5.576, 8.534], [8.099, 9.102, 5.89], [5.148, 3.774, 20.689], [3.679, 7.275, 22.076], [2.383, 2.028, 22.452], [3.942, 5.344, 14.353], [4.825, 9.025, 22.502], [5.977, 5.245, 18.899], [0.809, 5.581, 18.885], [7.678, 3.776, 20.499], [1.627, 4.887, 12.397], [6.265, 5.525, 20.98], [1.014, 2.028, 20.977], [2.749, 2.693, 15.338], [8.239, 7.584, 17.273], [5.899, 8.925, 15.215], [1.016, 9.027, 20.974], [4.24, 3.921, 15.631], [10.076, 2.025, 22.503], [4.135, 0.065, 18.437], [5.799, 3.549, 16.883], [2.384, 9.03, 22.449], [2.382, 5.531, 22.45], [3.678, 0.275, 22.079], [10.003, 3.834, 18.377], [3.349, 2.115, 18.31], [4.638, 3.682, 18.662], [3.208, 8.789, 18.429], [6.724, 1.919, 12.287], [5.816, 9.295, 18.865], [6.622, 8.956, 17.116], [2.428, 7.277, 20.492], [0.635, 2.013, 18.884], [4.823, 5.524, 22.502], [5.498, 0.37, 16.873], [7.633, 5.528, 22.456], [0.777, 7.304, 17.017], [7.012, 1.764, 17.056], [-0.102, 3.777, 20.69], [3.541, 4.967, 17.358], [-0.101, 7.277, 20.689], [10.077, 9.026, 22.502], [8.929, 7.276, 22.082], [8.107, -0.093, 17.279], [0.608, 3.601, 16.799], [7.131, 5.726, 17.341], [0.225, 0.559, 16.786], [4.98, 7.1, 15.024], [3.677, 3.774, 22.08], [7.679, 0.276, 20.497], [-0.158, 9.079, 18.909], [7.635, 2.028, 22.457], [7.68, 7.275, 20.498], [1.761, 1.875, 17.0], [5.627, 7.121, 17.041], [6.266, 2.027, 20.982], [3.226, 7.486, 15.89], [2.933, 0.212, 16.692], [8.647, 2.298, 18.149], [2.428, 0.277, 20.493], [5.15, 0.277, 20.69], [8.931, 0.275, 22.08], [-0.1, 0.276, 20.686], [1.014, 5.528, 20.976], [2.697, 7.072, 17.708], [4.825, 2.025, 22.506], [6.266, 9.026, 20.979], [9.702, 0.458, 18.468], [5.152, 7.275, 20.689], [8.928, 3.776, 22.083], [7.634, 9.029, 22.455], [9.911, 7.151, 18.505], [2.426, 3.777, 20.495], [10.076, 5.527, 22.504], [6.632, 5.817, 15.124], [3.67, 3.634, 12.385], [8.762, 5.437, 18.575], [1.932, 9.435, 13.918], [3.997, 10.385, 14.694], [10.041, 9.052, 15.275], [1.022, 5.339, 14.911], [2.455, 2.176, 10.446], [6.348, -0.036, 10.436]]}, "run_times": ["melt and quench of 2 cells with the learned potential PET-MAD, 64 runs (153 atoms): 1,863 to 4,908 s each on 4 vCPUs (AMD EPYC, Intel Xeon).", "r²SCAN relaxation, 128 runs (153 atoms): 119 to 816 s each on 16 vCPUs (AMD EPYC, Intel Xeon).", "HSE06 single point, 4 runs (153 atoms): 329 to 444 s each on 16 vCPUs (AMD EPYC)."]}